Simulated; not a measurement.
{"film": "amorphous In–W–Zn oxide (In:W:Zn = 3:1:2)", "defect": "an oxygen vacancy", "series": "Oxygen vacancies in amorphous In–W–Zn oxide (In:W:Zn = 3:1:2), from site to site", "method": "Plane-wave PAW DFT in our DFT code, at the one k-point (¼, ¼, ¼) and at the film's own fixed lattice. r²SCAN found the structures, with the middle of a smooth cutoff at 330 eV in the searches and then at 540 eV. HSE06, DD-PBE0 and HISS are single points at those structures, at 510 eV. DD-PBE0 has 1/ε∞ = 0.254 of exact exchange, by the film's calculated ε∞, and HISS is a double range-separated hybrid. An even number of electrons was relaxed without spin, and then tested for a lower magnetic state in r²SCAN, but in the hybrids' single points only at saddles with a narrow gap, and where W has about a fifth or more of r²SCAN's highest filled level. \"HSE06, relaxed\" is no single point, but has each structure converged again in HSE06. At each charge DFT relaxed starting structures about the site, and for a full shell that stayed there a learned potential proposed more. The lowest form at the site was taken, which needn't be the lowest in the cell. Where hops were searched, it then settled, step by step, into any lower minimum that it reaches with its electrons kept, either over less than 0.2 eV or, if that minimum is no hop away, by a way no higher than its lowest hop. Values are for the settled form unless they say otherwise. No search was made for single electrons on one or two W ions, which r²SCAN may not hold. A vacancy lies at that O site of the perfect film which is left over when all O are matched to those by the least movement, so it can move while trapped electrons stay on some of the same metals. An ionised one often settles at another site, and its main level then includes that move. Annealing, which wasn't done, would let an ionised one find lower sites and the glass close up further about it, and so raise its levels. Where no other start held two electrons, some moved metals or an O by 1 to 3 Å to make room for them, and how fast such a form arises is unknown. A formation energy has the Fermi level at the conduction edge, counts O from ½O₂ and H from ½H₂ at rest, and has Kumagai and Oba's correction for a charge's images. A level (q/q′) is the Fermi level at which those charges tie. Levels are counted from the same method's conduction edge in the perfect cell, with its atoms at rest, so a negative one is in the gap and a positive one in the band. That edge is at Γ, from a 2×2×2 mesh. Electrons that spread over more than a quarter of the atoms are the band's, and give no value. Atoms' shares and charges, lengths and harmonic wavenumbers are r²SCAN's. A free energy adds the ideal gas and three modes for each atom that comes or goes, and no other change in the film's vibrations or edges. To see whether the glass itself had relaxed, each full shell's form was undone, with any missing O put back in the best of up to 25 holes. A form one hop away wasn't, and may include such a gain. It's the end of one of the lowest few hops, and others may end lower. A metal counts as bonded to O and to H within 2.65 and 2.45 Å for In, 2.55 and 2.25 Å for W and 2.5 and 2.25 Å for Zn. A bond to O is broken or made if it passes that by 0.15 Å on both sides. Coordinates are in Å from the O, the vacant site, the H or the middle of two H.", "film's_making": "The film is modelled by 6 cubic and periodic cells of 155 atoms, with no surface and no hydrogen of their own. They're fully oxidised (In at +3, W at +6, Zn at +2), so no cation dopes them, and they have no carriers. A learned potential cooled each from a melt, at 30 K/ps from 1,900 to 700 K, at no pressure. Its cations began mixed at random, and cells so small can't show whether they would separate. r²SCAN relaxed the cells to zero pressure, though a cube keeps a shear stress, mostly of 1 to 2 GPa, and aged them: it put a vacancy (neutral, and +2) or a proton at each O, or a hydride beside each metal atom, relaxed, undid that and relaxed again, and kept forms that were over 0.04 eV lower with no O–O or metal–metal bond. A wider search can still find lower ones. A sputtered or ALD film isn't made so, and its structure may differ.", "known_errors": "A random sample of defects was repeated, across some tens of amorphous oxides of In or Sn with various other cations. At the same structures, 34 r²SCAN levels differed in VASP by 0.03 eV, and 70 formation energies by 0.05 (root mean squares; 2 and 4% of the gap). From each method's conduction edge, 136 levels lay on average 0.53 eV higher in r²SCAN than in the RPA with G₀W₀'s edge, and 0.38 higher in HSE06 (20 and 14% of G₀W₀'s gap). DD-PBE0's and HISS's differed from the RPA's by 2 and 4% of it (root mean squares), though their gaps are 19 and 23% wider. None of those was a one-electron level, or that of a hydroxyl's own search. The following tests are of the same methods in amorphous In–Ga–Zn oxides, and not in this film. At 34 sites r²SCAN's search was repeated with twice the effort and another seed. Of their 60 forms, 49 kept their energy within 0.05 eV. Seven came out lower, by up to 0.4 eV (about 30% of r²SCAN's gap), and four higher, by up to 0.75. Forms in five compositions were relaxed again in cells eight times as large, in r²SCAN at the lower cutoff and with no new search. Some bare vacancies then gave their electrons to the band, and fell by 0.4 to 1.5 eV (30% of r²SCAN's gap or more), so the small cell can hold forms that a film wouldn't. They were all three neutral ones whose filled level lay within 0.3 eV of the conduction edge, three of 13 from there to 0.7, and seven of nine at +1 within 0.6, but none of 13 deeper forms. With electrons kept at the defect, 39 levels moved by 0.05 eV (root mean square; 4% of that gap), and 81 formation energies by 0.06, but 20 others, in which more than five atoms move over 0.5 Å, by 0.18 (15%). Where the ionised vacancy barely stays at its site, how far it settles depends on the search. ", "lab_check": "Nothing that this method gives for defects in this film has been checked against measurements. Against six measured amorphous oxides with Sn or Mg, HSE06's gaps were on average 31% too narrow, and HISS's and DD-PBE0's 12 and 15% off (root mean squares). What follows is of the same method in oxides of In, Ga and Zn alone. We found no measured thermodynamic level or formation energy of this defect in an amorphous film, so those and their trends with composition are unchecked. In crystalline ZnO, each method makes the vacancy deep, with no stable +1 charge, as is observed. Its filled level's depth there was 32% (1.0 eV) less than its absorption peak's energy in HSE06, which misses our bar of 0.8 eV, and 9 to 11% less in DD-PBE0 and HISS. With no bar set, 53 neutral vacancies' filled levels in amorphous InGaZnO₄ were compared with the mean optical depths of states in two sorts of transistor, which were put down to vacancies only by comparison with DFT. On average HSE06's were 17 and 31% too shallow, DD-PBE0's 36 and 13% too deep, and HISS's within 15%. HSE06's gap of amorphous InGaZnO₄ is 21% under measured ones, and DD-PBE0's and HISS's are 8 to 9% over.", "cell": {"atoms": "In30 W10 Zn20 O95", "side_Å": 12.64, "film's_density_g/cm³": 6.67}, "site": "cell 2, site 79 (In3Zn), an O that was chosen at random, apart from its cell's others", "that_O_in_the_perfect_film": {"its_metals_(and_how_many_O_each_has)": "In at 2.08 Å (5 O), In at 2.16 Å (6 O), Zn at 2.17 Å (5 O), In at 2.23 Å (5 O)", "Bader_charge_e": -1.29, "electron's_potential_energy_over_the_mean_at_O_eV": 0.53, "atoms_within_3.5_Å_xyz": "O 0.00 0.00 0.00; In 1.94 -0.36 -0.67; In -1.64 -1.35 0.38; Zn -0.02 1.80 -1.20; In -0.14 1.07 1.96; O -0.49 2.64 0.51; O -1.04 -0.82 2.47; O 2.13 1.70 -0.93; O -2.91 0.41 0.82; O 1.22 -0.22 -2.85; O -1.67 -2.05 -1.67; O 1.73 -2.34 -1.15; O -2.02 1.71 -1.81; O 1.86 1.27 2.28; O -0.31 -3.18 1.11"}, "cell's_gap_eV": {"r²SCAN": 1.74, "HSE06": 2.82, "DD-PBE0": 3.57, "HISS": 3.67, "HSE06, relaxed": 2.95}, "calculated_static_permittivity_in_the_correction": 18.7, "charges": [{"charge": "+2", "starting_structures": "28, of which 1 went to another place or bonding", "film's_change": {"furthest_move": "O by 1.39 Å", "move_over_0.5_Å": "14 O, 1 In, 5 Zn and 2 W", "bonds_broken": "2 In–O, 1 W–O and 5 Zn–O", "bonds_made": "5 In–O, 1 W–O and 5 Zn–O"}, "atoms_within_3.5_Å_xyz": "O 0.68 -1.84 -0.53; In -1.38 -1.66 0.43; In 2.00 -0.38 -1.08; O -0.37 2.28 0.41; Zn -0.02 1.87 -1.52; In -0.05 1.21 2.30; O -0.78 -0.83 2.37; O -2.65 0.13 0.57; O 0.52 -0.03 -2.70; O 1.97 1.62 -1.04; O 1.98 1.15 2.18; Zn -2.35 2.11 0.85; O -1.74 -2.24 -1.66; O -1.99 1.73 -2.05", "formation_energy_eV": {"r²SCAN": 3.61, "HSE06": 3.78, "DD-PBE0": 4.47, "HISS": 4.69, "HSE06, relaxed": 3.87}, "of_which_the_images'_correction_in_r²SCAN_eV": 0.4, "a_lower_form_one_hop_away": {"hop": "the vacancy moves", "barrier_in_r²SCAN_eV": 0.44, "formation_energy_eV": {"r²SCAN": 3.09, "HSE06": 3.36, "DD-PBE0": 4.06, "HISS": 4.44, "HSE06, relaxed": 3.44}}}, {"charge": "+1", "starting_structures": "3, of which 1 gave electrons to the conduction band", "trapped_electrons": {"of_the_highest_filled_level": "In with 4 O has 32% (and gains 0.50 e), In with 5 O has 5% (and gains 0.09 e)", "closest_of_those_metals": "In–In at 3.80 Å, against 3.86 in the perfect film"}, "film's_change": {"furthest_move": "In by 0.48 Å", "bonds_broken": "1 Zn–O"}, "trapped_electrons'_Kohn–Sham_level_eV": {"r²SCAN": -0.69, "HSE06": -1.19, "DD-PBE0": -1.89, "HISS": -1.67, "HSE06, relaxed": -1.2}, "formation_energy_eV": {"r²SCAN": 3.9, "HSE06": 3.98, "DD-PBE0": 4.34, "HISS": 4.7, "HSE06, relaxed": 4.05}, "of_which_the_images'_correction_in_r²SCAN_eV": 0.08}, {"charge": "0", "starting_structures": "35, of which 9 gave electrons to the conduction band", "trapped_electrons": {"of_the_highest_filled_level": "In with 4 O has 27% (and gains 0.80 e), In with 5 O has 11% (and gains 0.30 e)", "closest_of_those_metals": "In–In at 3.07 Å, against 3.86 in the perfect film"}, "film's_change": {"furthest_move": "O by 0.90 Å", "move_over_0.5_Å": "3 O, 2 Zn and 1 In", "bonds_broken": "3 In–O and 3 Zn–O", "bonds_made": "1 In–O and 2 Zn–O"}, "atoms_within_3.5_Å_xyz": "In 1.41 -0.41 -0.52; In -1.40 -1.33 0.31; O -0.37 2.50 0.50; Zn -0.03 2.21 -1.42; In -0.08 1.29 2.30; O -0.91 -0.71 2.39; O 1.88 1.64 -1.05; O -2.76 0.37 0.59; O -1.60 -2.13 -1.76; O 1.29 -0.22 -2.91; O 1.95 1.30 2.28; O 1.77 -2.45 -1.27; O -1.95 1.86 -1.94; O -0.27 -3.18 1.10; Zn -2.36 2.28 0.87", "trapped_electrons'_Kohn–Sham_level_eV": {"r²SCAN": -1.01, "HSE06": -1.58, "DD-PBE0": -2.29, "HISS": -2.04}, "formation_energy_eV": {"r²SCAN": 3.42, "HSE06": 3.19, "DD-PBE0": 3.22, "HISS": 3.53}}], "level_(+2/0)_from_the_conduction_edge_eV": {"r²SCAN": -0.09, "HSE06": -0.29, "DD-PBE0": -0.63, "HISS": -0.58}, "that_level_with_the_lower_forms_one_hop_away_eV": {"r²SCAN": 0.17, "HSE06": -0.08, "DD-PBE0": -0.42, "HISS": -0.46}, "stable_charge_at_the_conduction_edge,_before_any_hop": {"r²SCAN": "0", "HSE06": "0", "DD-PBE0": "0", "HISS": "0"}, "those_methods_agree_on_it": true, "levels_with_every_charge_at_the_chosen_site_eV": {"(+2/+1)": {"r²SCAN": 0.3, "HSE06": 0.2, "DD-PBE0": -0.13, "HISS": 0.01, "HSE06, relaxed": 0.18}, "(+1/0)": {"r²SCAN": -0.48, "HSE06": -0.78, "DD-PBE0": -1.12, "HISS": -1.18}}, "correlation_energy_U_there,_the_second_electron's_level_less_the_first's_eV": {"r²SCAN": -0.78, "HSE06": -0.98, "DD-PBE0": -0.99, "HISS": -1.19}, "notes": ["At charge +2, the film doesn't go back once the defect is undone, but in r²SCAN stays 0.14 eV over where it began.", "At charge 0, relaxing in HSE06 led to another structure, with a move of 1.1 Å, so that has no value.", "At charge 0, the film doesn't go back once the defect is undone, but in r²SCAN stays 0.06 eV over where it began.", "In r²SCAN, the other charge is the stable one after that hop.", "HSE06's relaxation of the perfect film moved an atom by 0.5 Å, so its formation energies may include a change of the film's own."], "note_on_the_runs": "A run of rough relaxations has up to four, with the time of all and the steps of the longest.", "run_times": ["rough r²SCAN relaxations of a search, in our DFT code, 42 runs (154 to 155 atoms): 56 to 2,666 s each on 4 vCPUs (AMD EPYC, AMD EPYC 9755, Intel Xeon).", "relaxations with a learned potential, and not DFT, 2 runs (154 atoms): 8 s each on one shared H100.", "r²SCAN relaxation and single point, in our DFT code, 6 runs (154 to 155 atoms): 240 to 842 s each on 8 vCPUs (AMD EPYC, Intel Xeon).", "single points in HSE06, DD-PBE0, HISS, with the search for lower states, in our DFT code, 4 runs (154 to 155 atoms): 40 to 194 s each on one H100.", "HSE06 relaxation and single point, in our DFT code, 4 runs (154 to 155 atoms): 24 to 70 s each on one H100.", "the molecule O₂ in each method, in our DFT code (2 atoms): 59 s on one H200.", "r²SCAN force constants by finite differences, in our DFT code (155 atoms): 301 s on 8 vCPUs (Intel Xeon).", "single points in r²SCAN, HSE06, DD-PBE0, HISS, with the search for lower states, in our DFT code (155 atoms): 145 s on one H100.", "single points in HSE06, with the search for lower states, in our DFT code (155 atoms): 40 s on one H100."]}